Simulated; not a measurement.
{"formula": "MgCrAs2O7", "space_group": "P2_1/c", "property": "Bader charges", "method": {"name": "r²SCAN+U (U = 1 eV on Cr), with Bader's analysis of the density", "program": "our DFT code", "known_error": "In our tests on over 100 crystals, our DFT code's and VASP's mean charges of an element differed by 0.01 e in the median, and by about 0.3 e at most, in perchlorates, where our DFT code's match a calculation with all the electrons."}, "notes": ["Sites are numbered by element in the order of the structure's list, and are given only where an element's atoms differ by 0.05 e or more.", "A Bader charge is not an oxidation state: in a salt it's usually smaller, and in an alloy it also counts how the atoms share the space.", "Our own script averages the atoms' charges, and gives any maximum of the density on a bond between two like atoms of a non-metal or metalloid to those atoms.", "The remaining notes are on the crystal's structure and ground state.", "In our tests on oxides, the gap in r²SCAN with a U missed measured ones by 0.5 eV on average, and was about as often too wide as too narrow.", "r²SCAN+U can choose the wrong magnetic order, or give one to a crystal that really has none."], "caution": "The crystal's structure or ground state is in some doubt; see the notes after the results.", "values": {"mean_charges_e": {"Mg": 1.79, "Cr": 1.54, "As": 2.87, "O": -1.3}, "charges_of_unlike_sites_e": {"O1": -1.34, "O2": -1.32, "O3": -1.26, "O4": -1.25, "O5": -1.31, "O6": -1.31, "O7": -1.29}, "mean_basin_volumes_Å3": {"Mg": 4.9, "Cr": 11.6, "As": 7.4, "O": 14.9}}, "structure": {"cell": {"a": 7.219, "b": 8.569, "c": 9.592, "beta": 113.96}, "sites": [["Mg", "4e", 0.2341, 0.068, 0.1113], ["Cr", "4e", 0.2879, 0.0597, 0.6547], ["As", "4e", 0.0462, 0.7297, 0.7344], ["As", "4e", 0.4647, 0.7296, 0.0334], ["O", "4e", 0.0104, 0.5891, 0.6057], ["O", "4e", 0.1429, 0.2425, 0.7057], ["O", "4e", 0.1041, 0.5992, 0.1845], ["O", "4e", 0.2417, 0.653, 0.8961], ["O", "4e", 0.3698, 0.2414, 0.5491], ["O", "4e", 0.4282, 0.6002, 0.6], ["O", "4e", 0.4858, 0.0835, 0.3393]], "relaxed_in": "r²SCAN+U (U = 1 eV on Cr)", "starting_structure": "a calculated one from the Materials Project"}, "ground_state": {"method": "r²SCAN+U", "program": "our DFT code", "energy_above_hull_meV_per_atom": 108, "magnetic_order": "antiferromagnetic", "kind_of_order_is_decided_in_this_method": false}, "notes_on_the_results": {"notes": ["The remaining notes are on the crystal's structure and ground state.", "The crystal's relaxation moved far from the starting structure.", "The magnetic order is undecided, since the lowest states are too close to rank with confidence.", "The gap depends on the order: in r²SCAN+U and on the same k-points, another state, with a net moment of 4.0 μB per formula unit, has a gap that is 0.06 eV narrower."]}, "run_times": {"this_property": ["Our DFT code, r²SCAN+U single point with Bader charges (44 atoms, 72 k-points, spin-polarised): 98 s on 16 vCPUs (AMD EPYC)."]}}